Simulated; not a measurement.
{"formula": "Mg4Ir3Cu", "space_group": "I4/mmm", "property": "relaxed structure and formation energy", "method": {"name": "r²SCAN", "program": "our DFT code", "known_error": "On alloys and other crystals with few anions or none in our tests, it missed measured formation enthalpies by 0.05 eV per atom and volumes by 1.5% on average. Its competing phases and elements may have used any of our builds. Put on one zero, their energies agreed within 0.13 meV per atom in nine of ten, but about one magnetic run in fifty ended in another state."}, "notes": ["A learned potential took the relaxation's first steps, and DFT finished it. No distortion of lower symmetry was looked for, except any that an order of spins or orbitals brings, so the crystal may be unstable against one.", "The values with spin–orbit coupling rest on a further run, with no atom moved. All the others leave it out. In our tests on six compounds, our DFT code and VASP differed by 0.01 eV per atom on average in the coupling's effect on the formation energy.", "The hull is built from a list of measured and predicted phases of these elements, in the same method. Most of those were relaxed by a learned potential and then loosely by DFT, which in a few left the potential's cell as it was.", "In our tests the cohesive energies of 22 transition metals missed by 0.4 eV per atom on average, and a compound carries its elements' errors in proportion.", "The states at the Fermi level are averaged over about 0.1 eV.", "A label such as Ir1 counts that element's sites, in the structure's order.", "The formation energy is relative to hcp Mg, fcc Ir and fcc Cu.", "Our list of phases has no other structure of this formula, so none was compared."], "values": {"formation_energy_eV_per_atom": -0.29, "energy_above_hull_meV_per_atom": 56, "cohesive_energy_eV_per_atom": 4.3, "band_gap_eV": 0.0, "states_at_fermi_level_per_eV_per_atom": 0.42, "unenhanced_sommerfeld_coefficient_mJ_per_K2_per_mol_of_atoms": 0.99, "density_g_per_cm3": 10.36, "volume_Å3_per_atom": 14.77, "magnetic_order": "none", "formation_energy_with_spin_orbit_eV_per_atom": -0.268, "band_gap_with_spin_orbit_eV": 0.0, "states_at_fermi_level_with_spin_orbit_per_eV_per_atom": 0.49, "dimensions_of_bonding": 3, "is_polar": false, "nearest_neighbours_Å": {"Mg–Ir": 2.66, "Mg–Cu": 2.69}, "neighbours": {"Mg": "6 Ir (2 at 2.66, 2 at 2.67 and 2 at 2.69 Å), 2 Cu at 2.69 Å and 6 Mg (1 at 3.02, 1 at 3.10 and 4 at 3.11 Å)", "Ir1": "8 Mg at 2.69 Å, 2 Ir at 3.05 Å and 4 Cu at 3.11 Å", "Ir2": "8 Mg (4 at 2.66 and 4 at 2.67 Å), 5 Ir (1 at 3.05 and 4 at 3.11 Å) and 1 Cu at 3.08 Å", "Cu": "8 Mg at 2.69 Å and 6 Ir (2 at 3.08 and 4 at 3.11 Å)"}, "lowest_mixture_of_other_formulas": [{"formula": "MgIr", "space_group": "Cmce", "share_of_atoms": 0.583, "formation_energy_eV_per_atom": -0.401, "structure_is_from": "the Materials Project"}, {"formula": "Mg2IrCu3", "space_group": "R-3m", "share_of_atoms": 0.25, "formation_energy_eV_per_atom": -0.215, "structure_is_from": "Alexandria"}, {"formula": "Mg3Ir", "space_group": "P6_3cm", "share_of_atoms": 0.167, "formation_energy_eV_per_atom": -0.35, "structure_is_from": "the Materials Project"}], "energy_above_that_mixture_meV_per_atom": 56}, "structure": {"cell": {"a": 4.393, "c": 12.249}, "sites": [["Mg", "8g", 0, 0.5, 0.1266], ["Ir", "2a", 0, 0, 0], ["Ir", "4e", 0, 0, 0.2489], ["Cu", "2b", 0, 0, 0.5]], "relaxed_in": "r²SCAN", "before_relaxation": {"source": "a calculated one from the Alexandria database", "space_group": "I4/mmm", "cell": {"a": 4.425, "c": 12.434}, "sites": [["Mg", "8g", 0, 0.5, 0.1265], ["Ir", "2a", 0, 0, 0], ["Ir", "4e", 0, 0, 0.2484], ["Cu", "2b", 0, 0, 0.5]]}}, "notes_on_the_results": {"notes": ["No lower state came from starting with parallel spins."]}, "run_times": {"relaxation_and_ground_state": ["The learned potential PET-MAD, first guess at the structure, which DFT may not use (8 atoms): 10 s on 4 vCPUs (AMD EPYC).", "Our DFT code, r²SCAN single point, 5 runs (8 atoms): from 6 s (256 k-points, light settings) to 11 s (800 k-points) on 4 vCPUs (AMD EPYC), summing to 43 s.", "Our DFT code, r²SCAN relaxation (8 atoms, 400 k-points, 4 steps): 11 s on 4 vCPUs (AMD EPYC).", "Our DFT code, r²SCAN single point with band energies (8 atoms, 400 k-points, bands at 172 k-points): 15 s on 4 vCPUs (AMD EPYC).", "Our DFT code, r²SCAN single point with density of states (8 atoms, 147 k-points, 1,176-point k-mesh for the density of states): 11 s on 4 vCPUs (AMD EPYC).", "Our DFT code, r²SCAN+SOC single point with density of states (8 atoms, 147 k-points, 1,176-point k-mesh for the density of states): 11 s on 16 vCPUs (AMD EPYC).", "Together these used 8.9 vCPU-minutes."]}}